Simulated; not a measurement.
{"formula": "NiPt3Ge4", "space_group": "Pm", "property": "optical response and colour of a metal", "method": {"name": "r²SCAN", "program": "dft", "known_error": "In our tests on 21 metals, its reflectance near 633 nm missed the measured one by 4 percentage points in the median, but by 19 to 28 in copper, TiN and AuAl₂, and in an earlier test by 38 in VN."}, "notes": ["The spectrum is that of independent particles, without local fields or spin–orbit coupling. The free electrons' damping isn't calculated, but taken as 0.1 eV. The transitions between bands are smeared by 0.1 eV, and their lifetimes, which would smooth peaks and dips, are left out.", "A reflectance is a flat surface's at normal incidence, and the colour is that of its mirror reflection in daylight. They and ε are means over polarisations. The film is free-standing and has that mean ε, and the sunlight is AM1.5G. The sphere is far smaller than the wavelength, and a value for a range is a mean over photon energy.", "The lowest plasmon is taken as the first energy at which ε₁ rises through zero with an ε₂ under 2, or under 5 if that zero is sharp. The strongest peak of energy loss can lie far higher. Over 8 eV ε₁ often grazes zero, so the plasmon can be many eV wide, and another zero could have counted. Its energy hasn't been tested against measurement."], "structure": {"cell": {"a": 5.622, "b": 3.661, "c": 6.094, "beta": 90.05}, "sites": [["Ni", "1a", 0, 0, 0], ["Pt", "1a", 0.4977, 0, 0.1017], ["Pt", "1b", -0.0004, 0.5, 0.615], ["Pt", "1b", 0.4962, 0.5, 0.493], ["Ge", "1a", 0.3063, 0, 0.7225], ["Ge", "1a", 0.8208, 0, 0.378], ["Ge", "1b", 0.1785, 0.5, 0.2031], ["Ge", "1b", 0.6991, 0.5, 0.8968]], "relaxed_in": "r²SCAN", "starting_structure": "a calculated one from the Open Quantum Materials Database"}, "values": {"unscreened_plasma_energy_of_free_electrons_eV": 4.24, "least_unscreened_plasma_energy_over_polarisations_eV": 3.69, "polarisation_of_plasmon_and_onset": "in the direction in which the crystal conducts best", "lowest_plasmon_eV": 18.83, "interband_onset_eV": null, "reflectance_percent": {"450 nm": 51, "550 nm": 53, "633 nm": 51, "650 nm": 51}, "permittivity_at_633_nm": {"ε1": 7.1, "ε2": 22}, "interband_ε2": {"0.5 eV": 63, "0.75 eV": 34, "1 eV": 21, "1.25 eV": 20, "1.5 eV": 22, "2 eV": 22, "3 eV": 16, "5 eV": 11}, "colour_CIELAB": {"L*": 78, "a*": -2, "b*": 2, "C*": 3}, "sunlight_absorbed_by_an_opaque_piece_percent": 45, "daylight_through_a_10_nm_film_percent": 20, "width_of_hyperbolic_range_eV": 0.0, "absorption_of_a_small_sphere_in_water_um2_per_um3": {"400 to 700 nm": 12, "700 to 1350 nm": 5.7}, "mean_interband_ε2_from_800_to_2500_nm": 30}, "ground_state": {"method": "r²SCAN", "program": "dft", "energy_above_hull_meV_per_atom": 5, "magnetic_order": "none"}, "notes_on_the_results": {"notes": ["The free electrons' plasma energy is 4.24 eV (4.7 along b, 4.3 along a and 3.7 along c). The plasmon is given for light polarised in the direction in which the crystal conducts best. That polarisation's ε₁ first rises through zero at 1.21 eV, but with an ε₂ of 25 that is too damped to count as a plasmon. The lowest zero that is sharp, or has little loss, is the plasmon at 18.83 eV.", "For light polarised in the direction in which the crystal conducts best, the ε₂ of the transitions between bands is already over 1 at 0.3 eV, the lowest energy that is looked at, so no onset is given. A clear window, in which it stays under 1 just above the plasmon, is looked for only where the plasmon lies under 5 eV.", "At 633 nm, by axis, ε is 2.3 + 28i along b, 8.1 + 21i at 36° from c and 11 + 17i at 36° from a. Depending on the polarisation, the reflectance runs from 46 to 58%, a contrast of 12 points.", "The absorption of a small sphere of it in water has no strong, clear peak between 0.5 and 5 eV, but rises to 49 μm² per μm³ by 5 eV. The sphere's plasmon needs ε₁ near −3.5 and a small ε₂.", "From 2.06 eV to 4.52 eV, ε₁ is negative for one polarisation and positive for another, and that is the widest of several such stretches. But to count as hyperbolic it has to be larger in size than ε₂ in both, and no such range is 0.05 eV wide. Within that stretch it comes nearest at 2.68 eV, where ε is −3.6 + 18i along b and 6.5 + 18i nearly perpendicular to the bc plane."]}, "run_times": {"this_property": ["r²SCAN single point with independent-particle optics (8 atoms, 480 k-points, 240-point k-mesh for the optics, 125 bands, k·p interpolation between the k-points): 2.1 min on 4 vCPUs (AMD EPYC)."]}}